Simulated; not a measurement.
{"material": "amorphous SiO₂/largely crystalline HfO₂ with an oxide layer of 75% Sr and 25% Ho", "family": "dipole layers between amorphous silica and largely crystalline hafnia", "design": {"dopant": "Sr", "codopant": "Ho", "share": 25}, "added_cations_1e14_per_cm2": {"Ho": 1.81, "Sr": 5.44}, "method": "Learned potentials made this structure. NEP89 quenched the two films, and PET-MAD relaxed them, and then, with every mass set to 25 u, melted the middle of the stack at 5000 K, held it at 3200 K for 4.5 ps, cooled it to 1400 K in 9 ps and then to 100 K, and relaxed it. r²SCAN in our DFT code at 500 eV (PAW, Γ point, dipole correction) then relaxed it for up to 12 steps, towards 0.12 eV/Å. Atoms tagged 0 stayed where the potentials put them, and those tagged 2 moved as one body. The undoped stacks' and crystalline oxides' values were calculated beforehand in our DFT code, with the same PAW files. A threshold shift is the vacuum step of a blank, which is the same stack with a layer of HfO₂, less this stack's. The learned potential is poor for open 4f shells, so it melted Y in place of Ho, and only the DFT relaxation tells the two apart. There Ho is trivalent, with its 4f electrons held in the core, so their levels are left out of the gap.", "check_against_measurements": "This method missed its check: for six elements, differences between mean shifts were 0.32 V off, where 0.25 was allowed and predicting no change gives 0.44. That supports a large change's direction, and not its size. The other quantities are unchecked. No measured shift was compared for Ho. Measured with Sr alone, in other stacks: the most negative of five caps of unknown dose (Kirsch et al., Applied Physics Letters, 2008), whose shifts were 0.25 to 0.6 V in size (Sivasubramani et al., VLSI Symposium 2007).", "limits": "There is no silicon channel, gate metal or fixed charge, and the layer was put at the interface by hand. The potentials have no explicit long-range electrostatics. PET-MAD's energies favour large dipoles more than r²SCAN's do, so it probably exaggerates differences between layers. The slab's free faces can set its gap. The melt's height is fixed by an assumed volume for each oxide, which the added thickness mostly repeats.", "note": "This is one small glass. Its step scatters from glass to glass by 0.6 to 1.2 V, depending on the layer, so only the mean of many is a prediction. A state's shares are as our DFT code divides it among the atoms, and another division would give other shares.", "caution": "Some of these results are doubtful; see the notes after them.", "zero_of_the_shifts": "The blank only adds HfO₂ to HfO₂, which should shift nothing, yet its vacuum step lies 0.26 ± 0.05 V from that of the stack with no layer, for an unknown cause. So the zero of these shifts is unsure by about that much, and those from the blank were mostly more negative than the measured ones.", "threshold_shift_of_all_cells_V": {"mean": -0.954, "standard_error": 0.081, "cells": 128, "mean_from_the_stack_with_no_layer": -0.689}, "r2SCAN": {"vacuum_step_hafnia_less_silica_eV": 0.022, "slab_gap_eV": 3.633, "highest_filled_state_shares": {"Si": 0.0, "O": 0.95, "Hf": 0.04, "Ho": 0.01, "Sr": 0.01}, "lowest_empty_state_shares": {"Si": 0.19, "O": 0.69, "Hf": 0.02, "Ho": 0.02, "Sr": 0.07}, "threshold_shift_V": -1.888, "largest_force_left_eV_per_angstrom": 0.108, "dopants": {"Ho": {"effective_coordination_number": 4.64, "oxygen_bond_angstrom": 2.201, "share_of_its_oxygens_on_Si": 0.36, "share_of_its_oxygens_on_Hf": 0.73}, "Sr": {"effective_coordination_number": 5.78, "oxygen_bond_angstrom": 2.586, "share_of_its_oxygens_on_Si": 0.4, "share_of_its_oxygens_on_Hf": 0.63}}, "Si_O_Si_bridges": 43, "oxygens_on_one_Si": 10, "O_O_bonds": 0}, "structure_from_the_learned_potentials": {"cell_angstrom": [10.5, 10.5, 29.0], "elements": "Si O O O O Si O Si O O O O O O O O Si O O O O Si Si O Si Si Si Si O O O O O O O O O Si O O O Si Si O O O Si O Si Si Si Si O O Si O O O O O O O Si Si O O Si Si O Si O O O O O O O Hf O O O O O O Hf Hf Hf Hf Hf Hf Hf O O Hf Hf Hf Hf Hf Hf Hf Hf Hf Hf O O O O O Hf O O O Hf O O Hf O O O O O O O O O O O O O Hf O O Hf O O O O O Hf O O O O O O O Ho O Sr Sr O O Sr Ho O O Sr Sr O Sr O", "tags": "00000110011001011111111110001000100000011011111001110100100101001111111022111212111212111222212111111221221221112122111222122212221122221112211211111111111111111", "positions_angstrom": [[9.438, 1.567, 7.264], [3.667, 6.087, 7.424], [10.252, 8.343, 5.644], [7.912, 2.169, 7.417], [0.241, 3.894, 8.545], [2.706, 10.222, 13.626], [5.829, 8.664, 13.722], [0.986, 3.529, 7.172], [6.335, 0.138, 7.179], [7.192, 5.88, 11.474], [5.335, 10.422, 11.458], [3.45, 8.221, 8.947], [4.907, 9.695, 5.287], [1.491, 2.159, 10.518], [9.073, 8.654, 8.143], [0.766, 3.282, 12.839], [0.246, 4.679, 13.615], [7.699, 0.463, 10.756], [0.959, 5.523, 10.527], [3.379, 9.095, 12.594], [1.428, 9.578, 14.403], [6.242, 6.823, 10.534], [6.932, 2.884, 14.203], [3.881, 0.24, 14.53], [10.259, 4.985, 9.651], [6.342, 1.71, 7.534], [2.511, 9.424, 8.357], [1.383, 8.343, 5.847], [5.352, 2.649, 13.82], [2.467, 2.821, 7.294], [5.47, 8.047, 7.227], [5.261, 2.635, 6.718], [7.664, 3.691, 12.914], [9.355, 0.16, 6.484], [1.267, 4.969, 6.498], [10.402, 2.577, 6.408], [9.43, 6.233, 8.884], [3.481, 10.419, 5.699], [10.253, 1.352, 8.658], [1.752, 10.262, 9.494], [5.162, 6.267, 9.433], [2.72, 5.62, 6.177], [4.882, 3.392, 12.46], [9.04, 4.214, 10.53], [5.92, 1.553, 9.123], [5.256, 7.722, 11.462], [1.923, 2.424, 12.047], [7.583, 8.795, 5.899], [6.082, 9.27, 6.363], [6.183, 1.115, 10.67], [5.034, 9.089, 12.382], [8.826, 7.674, 9.354], [2.229, 6.995, 5.413], [10.244, 0.399, 11.126], [9.071, 9.065, 6.555], [2.196, 9.582, 5.128], [5.756, 2.551, 11.347], [1.453, 8.596, 7.453], [3.56, 4.339, 5.511], [7.221, 7.647, 9.577], [3.37, 10.364, 7.339], [9.278, 8.519, 10.694], [4.518, 7.212, 8.236], [3.714, 2.834, 6.198], [8.781, 9.75, 12.936], [9.558, 5.441, 12.713], [8.89, 9.997, 11.373], [8.328, 4.751, 11.882], [3.292, 3.251, 12.064], [0.666, 0.908, 9.895], [4.959, 4.997, 12.687], [3.457, 1.497, 5.268], [0.324, 9.888, 21.845], [3.828, 2.114, 22.053], [3.841, 4.385, 18.5], [1.722, 6.059, 19.546], [5.431, 8.731, 20.204], [7.327, 0.642, 23.434], [3.768, 7.252, 18.67], [7.323, 9.888, 21.847], [5.768, 5.936, 19.829], [9.184, 5.909, 19.589], [2.121, 3.485, 20.331], [5.575, 7.049, 23.865], [7.463, 4.697, 19.638], [3.826, 0.64, 23.432], [0.361, 4.677, 19.786], [2.782, 2.473, 18.695], [5.732, 7.208, 17.974], [2.075, 8.479, 22.329], [9.076, 3.232, 22.349], [9.074, 4.606, 23.818], [2.076, 1.792, 23.869], [8.618, 5.057, 16.208], [5.575, 8.479, 22.329], [0.254, 10.015, 19.781], [9.959, 2.134, 17.979], [5.871, 3.188, 17.343], [0.8, 9.881, 16.403], [3.702, 5.653, 19.954], [3.745, 9.32, 19.288], [7.324, 5.898, 23.444], [3.824, 5.899, 23.443], [1.196, 1.16, 18.922], [9.074, 7.048, 23.864], [5.574, 9.853, 23.796], [9.617, 9.146, 15.691], [2.073, 4.606, 23.818], [5.576, 3.23, 22.35], [6.769, 3.966, 15.44], [4.945, 6.56, 16.222], [0.287, 8.857, 18.1], [0.325, 5.898, 23.442], [10.035, 6.234, 17.003], [3.823, 4.638, 21.864], [0.326, 0.642, 23.432], [5.249, 9.211, 17.633], [7.054, 5.413, 17.707], [7.924, 6.473, 14.912], [0.324, 4.64, 21.863], [5.575, 4.607, 23.818], [7.326, 4.64, 21.863], [6.277, 3.108, 19.324], [0.325, 2.117, 22.054], [9.078, 9.851, 23.797], [2.074, 7.048, 23.863], [8.513, 3.384, 17.452], [3.825, 7.362, 22.048], [0.324, 7.362, 22.046], [9.075, 8.477, 22.33], [7.563, 8.162, 17.761], [9.158, 3.396, 20.183], [2.077, 3.231, 22.349], [9.076, 1.791, 23.871], [7.325, 7.361, 22.046], [7.327, 2.116, 22.055], [6.353, 1.344, 17.044], [3.968, 0.864, 19.081], [9.279, 7.562, 18.404], [5.578, 1.791, 23.872], [2.076, 9.853, 23.798], [2.002, 8.939, 20.225], [9.247, 8.636, 20.188], [3.82, 9.887, 21.844], [2.014, 1.002, 12.815], [1.382, 5.785, 13.817], [4.335, 0.392, 16.599], [0.905, 3.645, 18.085], [2.259, 5.994, 17.018], [9.907, 7.758, 13.827], [9.963, 4.126, 14.919], [0.152, 1.254, 16.31], [7.354, 9.786, 15.525], [5.902, 6.376, 14.34], [9.175, 0.626, 18.982], [7.72, 1.554, 14.492], [6.857, 0.138, 19.432], [9.971, 1.254, 13.923], [3.941, 2.538, 16.944], [2.834, 6.112, 11.703], [2.624, 9.689, 17.266]]}, "structure_after_r2SCAN": {"cell_angstrom": [10.5, 10.5, 29.0], "elements": "Si O O O O Si O Si O O O O O O O O Si O O O O Si Si O Si Si Si Si O O O O O O O O O Si O O O Si Si O O O Si O Si Si Si Si O O Si O O O O O O O Si Si O O Si Si O Si O O O O O O O Hf O O O O O O Hf Hf Hf Hf Hf Hf Hf O O Hf Hf Hf Hf Hf Hf Hf Hf Hf Hf O O O O O Hf O O O Hf O O Hf O O O O O O O O O O O O O Hf O O Hf O O O O O Hf O O O O O O O Ho O Sr Sr O O Sr Ho O O Sr Sr O Sr O", "tags": "00000110011001011111111110001000100000011011111001110100100101001111111022111212111212111222212111111221221221112122111222122212221122221112211211111111111111111", "positions_angstrom": [[9.438, 1.567, 7.264], [3.667, 6.087, 7.424], [10.252, 8.343, 5.644], [7.912, 2.169, 7.417], [0.241, 3.894, 8.545], [2.824, 10.321, 13.467], [5.894, 8.802, 13.545], [0.986, 3.529, 7.172], [6.335, 0.138, 7.179], [7.276, 5.936, 11.422], [5.334, 10.44, 11.267], [3.45, 8.221, 8.947], [4.907, 9.695, 5.287], [1.509, 2.217, 10.479], [9.073, 8.654, 8.143], [0.868, 3.442, 12.774], [0.364, 4.863, 13.53], [7.739, 0.476, 10.702], [1.062, 5.594, 10.417], [3.402, 9.157, 12.424], [1.675, 9.596, 14.356], [6.271, 6.825, 10.495], [7.043, 3.152, 14.218], [4.064, 0.459, 14.184], [10.321, 5.022, 9.631], [6.342, 1.71, 7.534], [2.511, 9.424, 8.357], [1.383, 8.343, 5.847], [5.461, 2.859, 13.858], [2.467, 2.821, 7.294], [5.47, 8.047, 7.227], [5.261, 2.635, 6.718], [7.827, 3.764, 12.857], [9.355, 0.16, 6.484], [1.267, 4.969, 6.498], [10.402, 2.577, 6.408], [9.43, 6.233, 8.884], [3.481, 10.419, 5.699], [10.253, 1.352, 8.658], [1.771, 10.285, 9.485], [5.192, 6.257, 9.399], [2.72, 5.62, 6.177], [4.968, 3.453, 12.427], [9.149, 4.242, 10.536], [5.928, 1.621, 9.107], [5.272, 7.728, 11.401], [1.976, 2.5, 12.003], [7.583, 8.795, 5.899], [6.082, 9.27, 6.363], [6.236, 1.151, 10.629], [5.054, 9.158, 12.24], [8.835, 7.677, 9.356], [2.229, 6.995, 5.413], [10.268, 0.423, 11.1], [9.071, 9.065, 6.555], [2.196, 9.582, 5.128], [5.87, 2.549, 11.387], [1.453, 8.596, 7.453], [3.56, 4.339, 5.511], [7.225, 7.679, 9.542], [3.37, 10.364, 7.339], [9.296, 8.535, 10.683], [4.518, 7.212, 8.236], [3.714, 2.834, 6.198], [8.814, 9.85, 12.92], [9.681, 5.62, 12.613], [8.919, 10.016, 11.347], [8.453, 4.862, 11.852], [3.398, 3.215, 12.032], [0.696, 0.946, 9.886], [5.03, 5.067, 12.516], [3.457, 1.497, 5.268], [0.592, 10.65, 21.489], [4.096, 2.876, 21.697], [4.117, 5.015, 18.198], [1.946, 6.718, 19.124], [5.699, 9.519, 19.791], [7.595, 1.404, 23.078], [3.965, 7.953, 18.317], [7.591, 10.649, 21.491], [5.966, 6.673, 19.464], [9.441, 6.565, 19.005], [2.368, 4.204, 19.968], [5.843, 7.81, 23.509], [7.731, 5.357, 19.318], [4.094, 1.402, 23.076], [0.599, 5.334, 19.415], [2.971, 3.102, 18.362], [5.894, 7.805, 17.622], [2.343, 9.241, 21.974], [9.344, 3.994, 21.993], [9.342, 5.368, 23.463], [2.344, 2.554, 23.513], [8.758, 5.587, 16.023], [5.843, 9.24, 21.973], [0.5, 10.659, 19.451], [10.235, 2.724, 17.526], [5.852, 4.02, 17.187], [1.086, 10.419, 16.163], [3.915, 6.362, 19.62], [4.012, 10.04, 18.884], [7.592, 6.66, 23.088], [4.093, 6.661, 23.087], [1.366, 1.854, 18.594], [9.342, 7.809, 23.509], [5.842, 10.615, 23.44], [9.796, 9.594, 15.709], [2.341, 5.368, 23.462], [5.844, 3.992, 21.994], [6.898, 4.442, 15.22], [5.054, 6.923, 15.93], [0.74, 9.424, 17.849], [0.593, 6.66, 23.086], [10.239, 6.87, 16.451], [4.091, 5.4, 21.508], [0.594, 1.404, 23.077], [5.484, 9.825, 17.11], [7.099, 5.901, 17.369], [8.003, 6.908, 14.653], [0.592, 5.402, 21.507], [5.843, 5.368, 23.462], [7.594, 5.402, 21.507], [6.424, 3.849, 19.193], [0.593, 2.878, 21.698], [9.346, 10.613, 23.442], [2.342, 7.81, 23.507], [8.761, 4.061, 17.374], [4.093, 8.124, 21.692], [0.592, 8.123, 21.69], [9.343, 9.239, 21.974], [7.761, 8.561, 17.357], [9.393, 4.14, 19.908], [2.345, 3.992, 21.993], [9.344, 2.552, 23.515], [7.593, 8.123, 21.691], [7.595, 2.878, 21.699], [6.398, 2.207, 16.916], [4.243, 1.593, 18.743], [9.579, 8.278, 17.909], [5.846, 2.553, 23.516], [2.344, 10.615, 23.442], [2.3, 9.697, 19.895], [9.518, 9.29, 19.773], [4.088, 10.649, 21.489], [1.963, 1.055, 12.743], [1.535, 5.941, 13.705], [4.616, 1.14, 16.167], [1.143, 4.297, 17.703], [2.506, 6.39, 16.607], [10.141, 7.98, 13.965], [10.03, 4.416, 14.836], [0.406, 1.768, 15.893], [7.44, 9.897, 15.248], [6.018, 6.578, 14.102], [9.412, 1.245, 18.528], [7.777, 1.804, 14.576], [7.036, 1.152, 19.19], [9.898, 1.508, 13.702], [3.949, 3.239, 16.555], [2.916, 6.256, 11.612], [2.908, 10.58, 16.966]]}, "notes_on_the_results": {"known_limit": "Where our DFT code holds a lanthanide's 4f shell in the core, it uses pslibrary's PAW files with an added f projector. That projector was set by agreement with VASP, so a repeat in VASP isn't wholly independent. "}, "run_times": ["melt and quench of 2 cells with the learned potential PET-MAD, 64 runs (161 atoms): 2,515 to 6,656 s each on 4 vCPUs (AMD EPYC, Intel Xeon).", "r²SCAN relaxation in our DFT code, 128 runs (161 atoms): 128 to 1,848 s each on 16 vCPUs (AMD EPYC, Intel Xeon).", "HSE06 single point in our DFT code, 4 runs (161 atoms): 502 to 836 s each on 16 vCPUs (AMD EPYC, Intel Xeon)."]}